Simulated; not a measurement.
{"formula": "BiVO4", "space_group": "I4_1/a", "property": "the electronic and static permittivities, Born charges and optical vibrations at Γ", "method": {"name": "the dielectric response, starting from the crystal as relaxed in BLYP", "program": "our DFT code", "run_in": "BLYP", "as_run": ["Our DFT code calculated the response to a field and the vibrations at Γ by perturbation theory in BLYP, for the relaxed crystal."], "by_quantity": ["birefringence: BLYP, of the electrons alone, at long wavelengths; in size", "refractive index: BLYP, of the electrons alone, at long wavelengths"], "in_general": "Perturbation theory gives the electronic permittivity and, except in most magnets, the Born charges. Where it can't take the ground state's functional, another stands in. Harmonic vibrations give the ions' part. Against measurements, r²SCAN's electronic permittivity was typically 5% off (HSE06's 2%), at worst 31% high or 66% low, and the top frequency 3%. Across 120 crystals, r²SCAN's static permittivity was typically 4% off below 20, and 21% above. Our DFT code gives the electrons' response and force constants. A repeat uses VASP. Our own scripts take slopes where runs give only forces or Berry phases, impose symmetry and sum rules, find the modes, and apply Gonze and Lee's formulas."}, "notes": ["Our DFT code calculated the response to a field and the vibrations at Γ by perturbation theory in BLYP, for the relaxed crystal."], "caution": "Some of these results are doubtful; see the notes after them.", "structure": {"origin_choice": 2, "cell": {"a": 5.219, "c": 11.952}, "sites": [["Bi", "4a", 0, 0.25, 0.125], ["V", "4b", 0, 0.25, 0.625], ["O", "16f", 0.1378, -0.0016, 0.2978]], "relaxed_in": "BLYP", "starting_structure": "a calculated one from the Materials Project"}, "values": {"electronic_permittivity": 6.77, "static_permittivity": null, "refractive_index": 2.602, "birefringence": 0.216, "lowest_optical_vibration_at_Γ_in_cm⁻¹": 29, "highest_vibration_at_Γ_without_the_longitudinal_shift_in_cm⁻¹": 777, "highest_vibration_at_Γ_with_the_longitudinal_shift_in_cm⁻¹": 830}, "notes_on_the_results": {"notes": ["Electronic permittivity ε∞, with the ions held: 7.14 in the plane of a and b and 6.03 along c, with a mean of 6.77. Well below the gap and above the vibrations, the mean gives a refractive index of 2.602, and the birefringence is 0.216, with the lower index for a field along c.", "Born charges in e, as means over directions: Bi +5.75, V +4.88 (principal values +3.72, +5.47 and +5.47), O −2.66 (principal values −4.99, −2.09 and −0.91).", "The static permittivity is too unsure to count as a result. It rests on a polar vibration so soft, at 29 cm⁻¹, that a small error in the forces would change it by more than a fifth. As calculated, the static permittivity would be 94.1 in the plane of a and b and 363 along c, with a mean of 184. The polar vibrations' mean frequency, weighted by what each adds and taken over inverse squares, is only roughly 34 cm⁻¹.", "Optical vibrations at Γ, without the longitudinal shift, run from 29 to 777 cm⁻¹, and number 33. The lowest one's kinetic energy is 35% O, 35% Bi and 29% V, and the highest one's 100% O. With the field that a long polar wave brings, the highest frequency in any direction is 830 cm⁻¹, and that vibration's kinetic energy is 67% O and 33% V."], "on_the_method": {"caveats": ["The static permittivity is too unsure to count as a result. It rests on a polar vibration so soft, at 29 cm⁻¹, that a small error in the forces would change it by more than a fifth."]}}, "run_times": {"this_calculation": ["Our DFT code, BLYP DFPT Γ-point phonons, permittivity and Born charges with their ground state (12 atoms, 5×5×5 k-mesh, 5×5×5 k-mesh for the density and further k-points of its own for the field's response): 23 s on 16 vCPUs (Intel Xeon).", "Our DFT code, BLYP DFPT Γ-point phonons with their ground state (12 atoms, 432 k-points): 28 s on 16 vCPUs (AMD EPYC).", "Together these used 14 vCPU-minutes."]}}